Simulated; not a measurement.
{"formula": "Zr2Se2S", "space_group": "Immm", "property": "electric field gradients and quadrupole couplings", "method": {"name": "r²SCAN", "program": "dft", "known_error": "In our tests on 74 crystals, 83 quadrupole couplings of various elements lay typically 10% from the measured ones, and within 25% four times in five, though small ones can be far off."}, "notes": ["The gradients are for atoms at rest. Vzz is the tensor's principal value of largest size. A coupling is the size of eQVzz/h, for the isotope's tabulated quadrupole moment Q (Stone, IAEA, INDC(NDS)-0833, 2021)."], "caution": "Some of these results are doubtful; see the notes after them.", "values": {"sites": {"Zr": {"Vzz_1e21_V_per_m2": 4.01, "asymmetry": 0.48, "isotope": "91Zr", "quadrupole_coupling_size_MHz": 17.1, "highest_NQR_line_MHz": 4.92}, "Se": {"Vzz_1e21_V_per_m2": 1.37, "asymmetry": 0.36}, "S": {"Vzz_1e21_V_per_m2": -3.11, "asymmetry": 0.35, "Vzz_axis": "along b", "isotope": "33S", "quadrupole_coupling_size_MHz": 5.22, "highest_NQR_line_MHz": 2.66}}}, "structure": {"cell": {"a": 3.695, "b": 5.389, "c": 11.14}, "sites": [["Zr", "4i", 0, 0, 0.1577], ["Se", "4j", 0.5, 0, 0.3418], ["S", "2b", 0, 0.5, 0.5]], "relaxed_in": "r²SCAN", "starting_structure": "a calculated one from the Alexandria database"}, "ground_state": {"method": "r²SCAN", "program": "dft", "energy_above_hull_meV_per_atom": 41, "magnetic_order": "none"}, "notes_on_the_results": {"notes": ["By Löwdin's projections, S's p orbital along the axis of Vzz holds 1.62 electrons, and the two across it 1.52 each on average. These counts move charge from anions to cations, so they compare only between sites with like neighbours, and to about 0.03 electron. In our tests an imbalance of under 0.2 electron followed the gradient poorly.", "At Zr and Se, a coarser mesh of k-points may change the gradient by up to a quarter, or by 0.04 × 10²¹ V/m² where it is small."]}, "run_times": {"this_property": ["r²SCAN single point with electric field gradients (5 atoms, 3,645 k-points): 8 s on 16 vCPUs (AMD EPYC).", "r²SCAN single point with electric field gradients (5 atoms, 1,728 k-points): 23 s on 4 vCPUs (AMD EPYC).", "r²SCAN single point (5 atoms, 960 k-points): 27 s on 4 vCPUs (Intel Xeon).", "Together these used 5.5 vCPU-minutes."]}}